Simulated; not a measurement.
{"formula": "Sc3ZrRu", "space_group": "C2/m", "property": "orbital make-up of the electronic states", "method": {"name": "r²SCAN, with Löwdin's projections of the states", "program": "our DFT code", "known_error": "In our tests on 61 crystals, our DFT code and VASP agreed within 0.05 eV on a centre and 1 point on a share nine times in ten, but another choice of orbitals often changes a share by 10 to 60% of itself, and typically moves a centre by 0.1 eV, or by 0.3 for an early metal's d and 0.7 for a metal's p."}, "notes": ["Our DFT code projects the states on free atoms' orbitals, made orthogonal by Löwdin's method, and our own script averages over energy, so counts and shares are approximate.", "A shell's centre is the mean energy of the middle 80% of its filled states, over all its element's atoms, and its marks are the means around their 10% and 90% points. Its count includes its share of the bonds, so a formally empty shell has one too.", "Energies are from the Fermi level, and states are counted down to −12 eV, or −17 for Sc 3d and Zr 4d. A shell may have gaps between its marks, so its centre is a mean and needn't be a level. Weight in a distant band can pull a mark far out, and the centre too.", "Densities of states are of both spins, and are converged to about 5%, except beside narrow peaks and in dips. Those at the Fermi level are averaged over about 0.1 eV, so beside a steep edge they take in its tail.", "The rest of the states lies in shells that aren't named, such as most elements' outer s, or in no orbital, as between the atoms. Most metals' empty p shells aren't projected on, so their neighbours' counts and shares take in part of that weight.", "The d shell of Sc is wide enough to take in part of the neighbours' states, so its weight in the filled states and at the Fermi level can be too high."], "structure": {"cell": {"a": 11.68, "b": 3.298, "c": 11.199, "beta": 93.63}, "sites": [["Sc", "4i", 0.1235, 0, 0.464], ["Sc", "4i", 0.2263, 0, 0.7456], ["Sc", "4i", 0.3684, 0, 0.0244], ["Zr", "4i", 0.0301, 0, 0.1954], ["Ru", "4i", 0.4483, 0, 0.3601]], "relaxed_in": "r²SCAN", "starting_structure": "a calculated one from the Alexandria database"}, "values": {"filled_shells": {"Sc 3d": {"electrons_per_atom": 1.8, "centre_eV": -1.33, "lower_mark_eV": -3.1, "upper_mark_eV": -0.2}, "Zr 4d": {"electrons_per_atom": 3.2, "centre_eV": -1.52, "lower_mark_eV": -3.1, "upper_mark_eV": -0.3}, "Ru 4d": {"electrons_per_atom": 7.5, "centre_eV": -2.5, "lower_mark_eV": -3.4, "upper_mark_eV": -1.4}}, "states_at_the_fermi_level_per_eV_per_atom": 0.69, "mean_states_per_eV_per_atom_in_ranges_from_the_fermi_level": {"−1.5 to 0 eV": 0.93, "−0.3 to 0 eV": 0.89, "0 to 0.3 eV": 0.77, "0 to 1.5 eV": 1.15}, "shares_at_the_fermi_level_percent": {"Sc 3d": 55, "Zr 4d": 23, "Ru 4d": 6, "the rest": 16}, "states_at_the_fermi_level_per_eV_per_atom_of_its_element": {"Sc 3d": 0.64, "Zr 4d": 0.78, "Ru 4d": 0.21}}, "ground_state": {"method": "r²SCAN", "program": "our DFT code", "energy_above_hull_meV_per_atom": 35, "magnetic_order": "none"}, "notes_on_the_results": {"notes": ["Within 1.5 eV of the Fermi level the density of states, per eV and atom and averaged over about 0.1 eV, is highest (1.57) at the upper end of that range. Within 1.5 eV of the Fermi level it is lowest (0.68) at +0.05 eV."]}, "run_times": {"this_property": ["Our DFT code, r²SCAN single point with density of states (10 atoms, 484 k-points, 2,646-point k-mesh for the density of states): 72 s on 16 vCPUs (AMD EPYC)."]}}